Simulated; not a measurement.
{"formula": "Ta2VMn", "space_group": "P4/mmm", "property": "Bader charges", "method": {"name": "r²SCAN, with Bader's analysis of the density", "program": "our DFT code", "known_error": "In our tests on over 100 crystals, our DFT code's and VASP's mean charges of an element differed by 0.01 e in the median, and by about 0.3 e at most, in perchlorates, where our DFT code's match a calculation with all the electrons."}, "notes": ["A Bader charge is not an oxidation state: in a salt it's usually smaller, and in an alloy it also counts how the atoms share the space.", "Our own script averages the atoms' charges, and gives any maximum of the density on a bond between two like atoms of a non-metal or metalloid to those atoms.", "Electrons between the atoms, as in an electride, count as an atom's unless the density has a maximum there.", "The values leave out spin–orbit coupling.", "The remaining notes are on the crystal's structure and ground state.", "r²SCAN can give a metal moments that are too large, or that the real one lacks, and can choose the wrong order."], "values": {"mean_charges_e": {"Ta": 0.22, "V": 0.29, "Mn": -0.74}, "mean_basin_volumes_Å3": {"Ta": 16.8, "V": 12.4, "Mn": 14.1}}, "structure": {"cell": {"a": 3.077, "c": 6.344}, "sites": [["Ta", "2g", 0, 0, 0.262], ["V", "1c", 0.5, 0.5, 0], ["Mn", "1d", 0.5, 0.5, 0.5]], "relaxed_in": "r²SCAN", "starting_structure": "a calculated one from the Alexandria database"}, "ground_state": {"method": "r²SCAN", "program": "our DFT code", "energy_above_hull_meV_per_atom": 82, "magnetic_order": "antiferromagnetic"}, "run_times": {"this_property": ["Our DFT code, r²SCAN single point with Bader charges (8 atoms, 1,694 k-points, spin-polarised): 31 s on 16 vCPUs (AMD EPYC)."]}}